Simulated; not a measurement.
{"formula": "NaCo2AlF8", "space_group": "P2/m", "property": "band gap", "method": {"name": "HSE06, without phonons or spin–orbit coupling", "program": "dft", "known_error": "In our tests on 44 magnetic insulators of 3d metals, HSE06 missed the measured gap, mostly an edge of absorption, by 0.7 eV on average, and was usually too wide."}, "notes": ["Whether the gap is direct is judged in the zone of the magnetic cell, which is twice as large as the crystal's primitive cell and folds its bands.", "Excitations within a partly filled d shell can absorb light far below this gap.", "The remaining notes are on the crystal's structure and ground state.", "r²SCAN+U can choose the wrong magnetic order, or give one to a crystal that really has none.", "With a U, an order of the d orbitals can distort a crystal far more than it really does."], "structure": {"cell": {"a": 4.647, "b": 6.322, "c": 4.682, "beta": 90.85}, "sites": [["Na", "1a", 0, 0, 0], ["Co", "2l", 0.5, 0.2525, 0.5], ["Al", "1b", 0, 0.5, 0], ["F", "2m", 0.3293, 0, 0.6947], ["F", "2n", 0.2845, 0.5, 0.7202], ["F", "4o", 0.1885, 0.2952, 0.1923]], "relaxed_in": "r²SCAN+U (U = 2.3 eV on Co)", "starting_structure": "a calculated one from the Alexandria database"}, "values": {"band_gap_eV": 5.21, "gap_type": "direct", "least_direct_gap_eV": 5.21, "sizes_of_the_largest_moments_within_atomic_spheres_μB": {"Co": 2.65}}, "ground_state": {"method": "r²SCAN+U", "program": "dft", "energy_above_hull_meV_per_atom": 35, "band_gap_eV": 4.04, "magnetic_order": "antiferromagnetic"}, "notes_on_the_results": {"notes": ["The remaining notes are on the crystal's structure and ground state.", "The crystal's relaxation began in space group Cmmm with 12 atoms in the primitive cell, and didn't keep that symmetry."]}, "run_times": {"this_property": ["HSE06 single point with band energies (24 atoms, 16 k-points, bands at 2 k-points, spin-polarised): 50 s on 16 vCPUs (Intel Xeon)."]}}